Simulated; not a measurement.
{"fragment": "F", "formula": "F", "covered_by": "F*, 21 in the cell, or 15.0 a nm²", "face": "Al₃Ti(110)", "about": "Part of a network of reactions for the thermal atomic layer deposition of Al3Ti on itself. The slab was cut from the crystal at rev-vdW-DF2's lattice (a = 3.833, c = 8.610 Å), and is 8.1 Å thick, with its lowest 57% of atoms held and Al outermost. In rev-vdW-DF2 it had the lowest surface energy of 23 endings of 9 low-index faces that aren't polar, each in its smallest cell, at chemical potentials midway between those of the film's equilibria with its two neighbouring solids. In rev-vdW-DF2's tests of this slab with Cl, CO and an adatom, a finer k-mesh than the energies' moved an energy of adsorption by up to 0.03 eV (1.9%), a wider cell (where the site was the same) by 0.007 eV (0.5%), and more held layers by 0.07 eV (4.5%), where the percentages are of those energies' mean size.", "method": "Plane-wave PAW DFT in our DFT code. rev-vdW-DF2 made the structures and vibrations, from starts that learned potentials proposed, and r²SCAN+rVV10, optB88-vdW and RPBE are single points on those structures. optB88-vdW is close kin to rev-vdW-DF2, so their agreement shows little. RPBE has no dispersion, so it binds large fragments too weakly, to the slab and to each other. A star marks what is adsorbed. Energies are electronic, with no zero-point energy unless they say so. PET-MAD ran with D3 dispersion. The slab is Al66Ti18, with its lowest 48 atoms held, in a cell of 1.40 nm² by 25 Å, with a dipole correction. Its k-mesh is 2×2 shifted for structures and 3×3 shifted for energies, which are extrapolated from a Gaussian smearing of 0.2 eV. Each energy had a search for lower electronic states. rev-vdW-DF2's also tested for a magnet, and the other methods have spin only where it found one. In a bond or a structure the slab's atoms are marked (s) and the layer's (l), and z is from the slab's highest atom under the layer alone. Atoms count as bonded within 1.22 times the sum of their covalent radii plus 0.1 Å, and hollows of different stacking aren't told apart. Wavenumbers are with the slab held still, so by the reduced mass the stretch of a bond to one of its atoms is too low, by up to about half where that atom is much the lighter. The layer is held still too, so the stretch of a heavy atom's bond to one of its light atoms can be several times too low. The layer's copies are spectators, and whatever the equation names is added to them. Every structure has that same count, which stay whole on the slab but are arranged anew, and its energy is taken against the layer alone, as its own search arranged it, which needn't be the lowest way. What is added can squeeze the spectators into the rest of a small cell, which can cost more than on a wide face at this coverage. Only a metal atom that is added, bare or in a complex, may bond to spectators, and not if one of its ligands is their like. Any other bond to one counts as another species, and so as another step. Whether such a layer would form, or last at a process's temperature, isn't tested here.", "the_layer_alone_in_rev-vdW-DF2": {"copies_by_their_bonds": {"F to 2 Al": 16, "F to 1 Al and 1 Ti": 4, "F to 2 Al and 1 Ti": 1}, "it_rebuilds_the_face": "It moves atoms of the slab by up to about 1.3 Å."}, "known_errors": ["Against 9 binding energies of H, O and small molecules on Ru, Rh and Ir, derived from measurements, the mean absolute error was 0.33 eV (29% of the mean size) in rev-vdW-DF2, 0.49 (43%) in r²SCAN+rVV10, 0.33 (29%) in optB88-vdW and 0.29 (25%) in RPBE. In rev-vdW-DF2, all of them were too strong. RPBE's error is mostly that of NH₃ and two alkanes, which it binds too weakly or not at all. In rev-vdW-DF2, 7 differences between them of over 0.2 eV (0.61 on average) were 25% off, and 100% had the right sign. So rev-vdW-DF2 missed our pass mark (0.2 eV and 25%, with differences under 50% off and 85% right in sign). Trends between faces are barely tested. No measured case had a halogen, a precursor or a large ligand, or was on Mo or a compound.", "That check is of clean faces. Among spectators only two values were checked, water's binding among O on Ru and CO's barrier to burning among O on Rh (with 0.44 of a layer, against the measured 0.5), and the mean absolute error was 0.18 eV (20% of the mean size) in rev-vdW-DF2, 0.33 (37%) in r²SCAN+rVV10, 0.18 (21%) in optB88-vdW and 0.27 (30%) in RPBE. These are too few for a pass.", "A lower arrangement may exist. A fragment that is no step's reactant has seldom had such a start.", "Of 161 random states and tops on covered faces, a search twice as long from another seed found one lower by over 0.1 eV for 29 (18%), by 1.12 eV at most, and only a higher one for 25. It found one for 1 of the 2 that had none.", "In 14 random cases with no spin in the narrower cells, VASP's r²SCAN+rVV10 gave the saddles' heights over their two ends within 0.008 eV of this program's on average (1.0% of their mean size), and 0.04 eV at worst."], "search": "The learned potential PET-MAD relaxed 124 starts, and then 64 changes to the lowest. Some were set aside, as one of the slab's atoms left its site (16 starts). Another learned potential relaxed the lowest again. DFT relaxed 5 of the proposed structures.", "reaction": "F(g) → F*", "its_energy_eV": {"covered": {"rev-vdW-DF2": -5.23, "r²SCAN+rVV10": -5.21, "optB88-vdW": -5.32, "RPBE": -4.52, "range": "0.80 eV, 16% of their mean size (0.11 eV without RPBE)", "signs": "agree"}, "clean": {"rev-vdW-DF2": -5.39, "r²SCAN+rVV10": -5.25, "optB88-vdW": -5.4, "RPBE": -4.92}}, "rise_from_the_clean_face_eV": {"rev-vdW-DF2": 0.16, "r²SCAN+rVV10": 0.04, "optB88-vdW": 0.08, "RPBE": 0.41, "range": "0.37 eV, 214% of their mean size (0.12 eV without RPBE)", "signs": "agree"}, "in_rev-vdW-DF2": {"bonded": "F to 2 Al", "bonded_on_the_clean_face": "F to 2 Al", "bonds_to_the_slab_Å": {"F1–Al(s)": [1.82, 1.84]}, "bader_charge_e": -0.91, "work_function_eV": {"the_layer_alone": 4.83, "with_it": 4.87}, "wavenumbers_cm-1": "237 329 456", "to_the_nearest_spectators_Å": ["F1–F(l) 2.53", "F1–F(l) 2.60", "F1–F(l) 2.65"], "structure_Å": "F1 0.00 0.00 0.67; Al(s) 1.66 0.45 0.08; Al(s) -1.52 0.72 -0.06; F(l) 1.62 -1.05 -0.97; F(l) -1.44 2.11 1.13; F(l) 1.72 1.95 1.12"}, "doubts": ["Some of these results are doubtful; see the notes after them."], "notes_on_the_results": {"doubts": ["F*, with the layer, moves an atom of the slab by about 1.42 Å, so it doesn't simply lie on the face as that was cut.", "In rev-vdW-DF2 2 of 5 starts of F* didn't stay as they were. The lowest of those moved an atom of the surface by 1.9 Å, 0.37 eV below the given state, which may be short-lived."]}, "run_times": ["a search for a fragment's layers with the learned potential PET-MAD (114 atoms): 4,804 s on 16 vCPUs (AMD EPYC).", "anneals by molecular dynamics, and relaxations with a learned potential, and not DFT (105 atoms): 137 s on one shared H100.", "relaxations with a learned potential, and not DFT, 2 runs (105 to 106 atoms): 1 to 3 s each on one shared H100.", "rev-vdW-DF2 relaxation of a slab in our DFT code, 10 runs (105 to 106 atoms): 50 to 110 s each on 16 vCPUs (AMD EPYC, Intel Xeon).", "rev-vdW-DF2 single point on a slab in our DFT code, with a search for lower electronic states, 4 runs (105 to 106 atoms): 32 to 1,082 s each on 16 vCPUs (AMD EPYC, Intel Xeon).", "a search for a fragment's poses with the learned potential PET-MAD (85 atoms): 71 s on 16 vCPUs (Intel Xeon).", "a search for a fragment's poses among spectators with the learned potential PET-MAD (106 atoms): 1,071 s on 16 vCPUs (Intel Xeon).", "r²SCAN+rVV10 single point on a slab in our DFT code, with a search for lower electronic states, 2 runs (105 to 106 atoms): 115 to 214 s each on 16 vCPUs (AMD EPYC, Intel Xeon).", "optB88-vdW single point on a slab in our DFT code, with a search for lower electronic states, 2 runs (105 to 106 atoms): 42 to 53 s each on 16 vCPUs (AMD EPYC, Intel Xeon).", "RPBE single point on a slab in our DFT code, with a search for lower electronic states, 2 runs (105 to 106 atoms): 28 to 111 s each on 16 vCPUs (AMD EPYC, Intel Xeon).", "rev-vdW-DF2 force constants of an adsorbate by finite differences in our DFT code (106 atoms): 66 s on 16 vCPUs (AMD EPYC)."]}